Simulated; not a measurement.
{"formula": "Ag3PtCl2F6", "space_group": "C2/m", "property": "relaxed structure and formation energy", "method": {"name": "r²SCAN", "program": "our DFT code", "known_error": "On oxides and halides in our tests, it missed measured formation enthalpies by 0.07 eV per atom and volumes by 1% on average. Its competing phases and elements may have used any of our builds. Put on one zero, their energies agreed within 0.13 meV per atom in nine of ten, but about one magnetic run in fifty ended in another state."}, "notes": ["A learned potential took the relaxation's first steps, and DFT finished it. No distortion of lower symmetry was looked for, except any that an order of spins or orbitals brings, so the crystal may be unstable against one.", "The values with spin–orbit coupling rest on a further run, with no atom moved and the spins started along c. All the others leave it out. In our tests on six compounds, our DFT code and VASP differed by 0.01 eV per atom on average in the coupling's effect on the formation energy.", "The hull is built from a list of measured and predicted phases of these elements, in the same method. Most of those were relaxed by a learned potential and then loosely by DFT, which in a few left the potential's cell as it was.", "In our tests the cohesive energies of 22 transition metals missed by 0.4 eV per atom on average, and a compound carries its elements' errors in proportion.", "The states at the Fermi level are averaged over about 0.1 eV.", "A label such as Ag1 counts that element's sites, in the structure's order.", "The formation energy is relative to fcc Ag, fcc Pt, Cl₂ molecules and F₂ molecules.", "Our list of phases has no other structure of this formula, so none was compared.", "Without a U, r²SCAN can turn an insulating oxide or halide with moments into a metal.", "r²SCAN can give a metal moments that are too large, or that the real one lacks, and can choose the wrong order."], "caution": "Some of these results are doubtful; see the notes after them.", "values": {"formation_energy_eV_per_atom": -1.24, "energy_above_hull_meV_per_atom": 0, "cohesive_energy_eV_per_atom": 3.09, "band_gap_eV": 0.0, "states_at_fermi_level_per_eV_per_atom": 0.48, "unenhanced_sommerfeld_coefficient_mJ_per_K2_per_mol_of_atoms": 1.13, "density_g_per_cm3": 5.88, "volume_Å3_per_atom": 16.55, "magnetic_order": "ferromagnetic", "kind_of_order_is_decided_in_this_method": false, "net_moment_μB_per_formula_unit": 0.53, "formation_energy_with_spin_orbit_eV_per_atom": -1.252, "band_gap_with_spin_orbit_eV": 0.0, "dimensions_of_bonding": 3, "is_polar": false, "nearest_neighbours_Å": {"Pt–F": 1.94, "Ag–Cl": 2.47, "Ag–F": 2.47}, "neighbours": {"Ag1": "4 F at 2.47 Å and 2 Cl at 2.48 Å [AgF₄Cl₂ octahedron, angles 78 to 102°]", "Ag2": "2 Cl at 2.47 Å and 4 F at 2.54 Å", "Pt": "6 F (2 at 1.94 and 4 at 1.95 Å) [PtF₆ octahedron, angles 85 to 95°]", "Cl": "3 Ag (2 at 2.47 and 1 at 2.48 Å)", "F1": "1 Pt at 1.94 Å and 2 Ag at 2.54 Å", "F2": "1 Pt at 1.95 Å and 2 Ag at 2.47 and 2.54 Å"}, "shortest_distances_of_other_pairs_Å": {"Ag–Ag": 3.33, "Ag–Pt": 3.61}, "lowest_mixture_of_other_formulas": [{"formula": "Ag2PtF6", "space_group": "P4_2/mnm", "share_of_atoms": 0.5, "formation_energy_eV_per_atom": -1.451, "structure_is_from": "OQMD"}, {"formula": "AgF2", "space_group": "Pbca", "share_of_atoms": 0.25, "formation_energy_eV_per_atom": -1.328, "structure_is_from": "the Materials Project"}, {"formula": "Ag2PtCl6", "space_group": "R-3", "share_of_atoms": 0.25, "formation_energy_eV_per_atom": -0.676, "structure_is_by_analogy": true}], "energy_above_that_mixture_meV_per_atom": -13}, "structure": {"cell": {"a": 12.825, "b": 6.668, "c": 4.648, "beta": 88.08}, "sites": [["Ag", "2a", 0, 0, 0], ["Ag", "4f", 0.25, 0.25, 0.5], ["Pt", "2d", 0, 0.5, 0.5], ["Cl", "4i", 0.1822, 0, 0.1617], ["F", "4i", 0.3714, 0, 0.7304], ["F", "8j", 0.0667, 0.2885, 0.7168]], "relaxed_in": "r²SCAN", "before_relaxation": {"source": "a calculated one from the Alexandria database", "space_group": "C2/m", "cell": {"a": 12.944, "b": 6.84, "c": 4.873, "beta": 90.18}, "sites": [["Ag", "2a", 0, 0, 0], ["Ag", "4f", 0.25, 0.25, 0.5], ["Pt", "2d", 0, 0.5, 0.5], ["Cl", "4i", 0.1811, 0, 0.1796], ["F", "4i", 0.3731, 0, 0.7205], ["F", "8j", 0.0679, 0.2901, 0.7138]]}}, "notes_on_the_results": {"notes": ["Through its 2 Cl and 4 F, Ag1 shares corners with 8 Ag (Ag–F/Cl–Ag 116 to 123°) and 4 Pt. Through its 2 Cl and 4 F, Ag2 shares edges with 2 Ag and 2 Pt, and corners with 4 Ag (Ag–F/Cl–Ag 116 to 123°). Through its 6 F, Pt shares edges with 4 Ag, and corners with 4 Ag.", "The relaxed crystal is itself among the listed phases, one from Alexandria.", "The magnetic order is undecided, since the lowest states are too close to rank with confidence.", "Its Fermi level lies about 0.6 eV below a gap of about 1.8 eV, with 1 hole between them for every 12 atoms.", "Its states at the Fermi level have no value with spin–orbit coupling, since the ground state and the further runs with it and without it don't all have the same net moment, which may or may not be the coupling's doing.", "The moments vanish in a run with spin–orbit coupling, so the magnetic order that is given may exist only without it."]}, "run_times": {"relaxation_and_ground_state": ["The learned potential PET-MAD, first guess at the structure, which DFT may not use (12 atoms): 30 s on 4 vCPUs (AMD EPYC).", "Our DFT code, r²SCAN single point, 2 runs (12 atoms): 9 s (144 k-points, light settings) and 21 s (48 k-points, spin-polarised) on 4 vCPUs (Intel Xeon).", "Our DFT code, r²SCAN single point, 8 runs (12 atoms): from 5 s (144 k-points, spin-polarised, light settings) to 25 s (448 k-points, spin-polarised) on 16 vCPUs, summing to 96 s.", "Our DFT code, r²SCAN relaxation (12 atoms, 192 k-points, spin-polarised, 7 steps): 41 s on 16 vCPUs (Intel Xeon).", "Our DFT code, r²SCAN single point with band energies (12 atoms, 448 k-points, bands at 316 k-points, spin-polarised): 21 s on 16 vCPUs (AMD EPYC).", "Our DFT code, r²SCAN single point with density of states (12 atoms, 135 k-points, 1,080-point k-mesh for the density of states, spin-polarised): 39 s on 16 vCPUs (Intel Xeon).", "Our DFT code, r²SCAN+SOC single point with density of states (12 atoms, 135 k-points, 1,080-point k-mesh for the density of states): 51 s on 16 vCPUs (AMD EPYC).", "Together these used 70 vCPU-minutes."]}}